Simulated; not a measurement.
{"formula": "CuAlCr4Se8", "space_group": "F-43m", "property": "phonon spectrum", "method": {"name": "harmonic phonons by finite displacements in r²SCAN", "program": "The DFT code for the forces and phonopy 4.13 for the interpolation, with our own scripts for the force constants and sums", "known_error": "In our tests of r²SCAN on magnetic insulators, mostly with a U, the highest optical frequency at Γ, without any longitudinal shift, was typically 1% from the measured one and at worst 35% (17 crystals), and the entropy, which lacks the spins' part, up to 22% too low (4)."}, "notes": ["The force constants are from frozen waves at 3 distinct wavevectors, on a superlattice that is at least 14 Å across.", "The LO–TO splitting is from Born charges and ε∞ found by perturbation theory with PBEsol+U, on the crystal as relaxed in PBEsol+U, with a U of 2.8 eV on Cr, so the longitudinal modes and the highest frequency are less sure than the rest.", "The optical frequencies at Γ are without the shift of the longitudinal modes.", "The sums over the modes are given whether or not the crystal survives to each temperature, and leave out anharmonicity, thermal expansion and the spins' part.", "An instability between the calculated wavevectors could be missed, as could a weak one to a uniform strain.", "The Debye temperature is that of a Debye spectrum with the same mean frequency, and can lie far from the usual one, which rests on the sound waves.", "The dispersion's lines are in the reciprocal axes of the conventional cell, and run from Γ up to the wave that doubles the primitive cell. A point with * is interpolated, which is least sure for the lowest branches, and can make a real mode imaginary. At ζ = 0 the longitudinal modes have their shift for that direction.", "The remaining notes are on the crystal's structure and ground state.", "r²SCAN can choose the wrong magnetic order, or give one to a crystal that really has none."], "caution": "The crystal's structure or ground state is in some doubt; see the notes after the results.", "values": {"has_imaginary_modes": false, "highest_frequency_cm-1": 348, "optical_frequencies_at_gamma_cm-1": [99, 99, 99, 101, 101, 101, 123, 123, 123, 141, 141, 141, 147, 147, 150, 150, 170, 170, 170, 195, 195, 195, 209, 230, 238, 238, 241, 241, 241, 263, 263, 263, 288, 288, 288, 299, 338, 338, 338], "highest_longitudinal_frequency_at_gamma_cm-1": 346, "frequencies_at_zone_boundary_cm-1": {"L": [56, 56, 79, 79, 90, 103, 103, 106, 122, 127, 128, 128, 141, 141, 146, 150, 150, 150, 163, 163, 168, 168, 187, 189, 189, 209, 216, 236, 239, 239, 250, 250, 259, 259, 273, 273, 276, 287, 296, 333, 333, 346], "X": [72, 72, 81, 81, 105, 107, 111, 111, 118, 122, 122, 128, 129, 146, 149, 153, 153, 153, 154, 157, 171, 171, 187, 187, 187, 201, 217, 237, 239, 246, 246, 258, 264, 265, 265, 274, 274, 276, 286, 330, 330, 348]}, "dispersion_cm-1": {"(ζ, 0, 0)": {"ζ = 0": [0, 0, 0, 99, 99, 99, 101, 101, 101, 123, 123, 123, 141, 141, 141, 147, 147, 150, 150, 170, 170, 171, 195, 195, 195, 209, 230, 238, 238, 241, 241, 241, 263, 263, 267, 288, 288, 290, 299, 338, 338, 346], "ζ = 1/2*": [44, 44, 71, 93, 93, 102, 104, 104, 107, 122, 122, 122, 136, 147, 149, 151, 152, 152, 157, 165, 167, 167, 191, 191, 191, 208, 221, 237, 241, 241, 243, 243, 264, 264, 271, 282, 282, 284, 292, 334, 334, 347], "ζ = 1": [72, 72, 81, 81, 105, 107, 111, 111, 118, 122, 122, 128, 129, 146, 149, 153, 153, 153, 154, 157, 171, 171, 187, 187, 187, 201, 217, 237, 239, 246, 246, 258, 264, 265, 265, 274, 274, 276, 286, 330, 330, 348]}, "(ζ, ζ, 0)": {"ζ = 0": [0, 0, 0, 99, 99, 99, 101, 101, 101, 123, 123, 123, 141, 141, 141, 147, 147, 150, 150, 170, 170, 171, 195, 195, 195, 209, 230, 238, 238, 241, 241, 241, 263, 263, 267, 288, 288, 290, 299, 338, 338, 346], "ζ = 1/2*": [53, 62, 82, 91, 95, 98, 103, 107, 113, 117, 117, 136, 143, 147, 148, 150, 152, 155, 158, 162, 163, 169, 188, 189, 189, 207, 217, 236, 239, 240, 248, 250, 259, 265, 272, 275, 277, 289, 289, 333, 335, 344], "ζ = 1": [72, 72, 81, 81, 105, 107, 111, 111, 118, 122, 122, 128, 129, 146, 149, 153, 153, 153, 154, 157, 171, 171, 187, 187, 187, 201, 217, 237, 239, 246, 246, 258, 264, 265, 265, 274, 274, 276, 286, 330, 330, 348]}, "(ζ, ζ, ζ)": {"ζ = 0": [0, 0, 0, 99, 99, 99, 101, 101, 101, 123, 123, 123, 141, 141, 141, 147, 147, 150, 150, 170, 170, 171, 195, 195, 195, 209, 230, 238, 238, 241, 241, 241, 263, 263, 267, 288, 288, 290, 299, 338, 338, 346], "ζ = 1/4*": [34, 34, 69, 92, 92, 94, 104, 104, 105, 120, 120, 132, 143, 143, 146, 149, 149, 156, 156, 161, 170, 170, 191, 192, 192, 209, 222, 238, 238, 239, 244, 244, 262, 262, 273, 281, 281, 290, 295, 336, 336, 346], "ζ = 1/2": [56, 56, 79, 79, 90, 103, 103, 106, 122, 127, 128, 128, 141, 141, 146, 150, 150, 150, 163, 163, 168, 168, 187, 189, 189, 209, 216, 236, 239, 239, 250, 250, 259, 259, 273, 273, 276, 287, 296, 333, 333, 346]}}, "density_of_states": {"bin_width_cm-1": 20, "percent_of_modes": [0, 1, 2, 3, 8, 10, 8, 15, 7, 7, 4, 6, 7, 11, 5, 0, 5, 2]}, "mean_frequency_cm-1": 187, "mean_frequency_by_element_cm-1": {"Cu": 125, "Al": 296, "Cr": 226, "Se": 162}, "debye_temperature_of_the_mean_frequency_K": 359, "widest_gap_cm-1": 31, "branch_groups": [{"branches": 22, "range_cm-1": [0, 171], "kinetic_energy_percent": {"Se": 74, "Cr": 12, "Cu": 11}}, {"branches": 4, "range_cm-1": [186, 209], "kinetic_energy_percent": {"Se": 80, "Cu": 10}}, {"branches": 13, "range_cm-1": [216, 299], "kinetic_energy_percent": {"Cr": 68, "Se": 30}}, {"branches": 3, "range_cm-1": [330, 348], "kinetic_energy_percent": {"Al": 79, "Se": 17}}], "zero_point_energy_meV_per_atom": 34.8, "vibrational_free_energy_meV_per_atom": {"50 K": 34, "100 K": 31, "200 K": 15, "298 K": -12, "600 K": -138, "1000 K": -364}, "vibrational_entropy_J_per_K_mol_atoms": {"50 K": 2.5, "100 K": 9.5, "200 K": 22.0, "298 K": 30.9, "600 K": 47.6, "1000 K": 60.2}, "isochoric_heat_capacity_J_per_K_mol_atoms": {"50 K": 5.8, "100 K": 14.4, "200 K": 21.2, "298 K": 23.1, "600 K": 24.5, "1000 K": 24.8}, "isochoric_specific_heat_at_298_K_J_per_g_K": 0.348, "mean_on_site_force_constant_N_per_m": {"Cu": 65, "Al": 150, "Cr": 171, "Se": 139}, "rms_displacement_along_one_axis_at_298_K_Å": {"Cu": 0.104, "Al": 0.084, "Cr": 0.079, "Se": 0.082}, "rms_displacement_along_one_axis_at_0_K_Å": {"Cu": 0.049, "Al": 0.05, "Cr": 0.042, "Se": 0.04}}, "structure": {"cell": {"a": 10.488}, "sites": [["Cu", "4a", 0, 0, 0], ["Al", "4c", 0.25, 0.25, 0.25], ["Cr", "16e", 0.6287, 0.6287, 0.6287], ["Se", "16e", 0.3827, 0.3827, 0.3827], ["Se", "16e", 0.8671, 0.8671, 0.8671]], "relaxed_in": "r²SCAN", "starting_structure": "a calculated one from the Materials Project"}, "ground_state": {"method": "r²SCAN", "program": "dft", "energy_above_hull_meV_per_atom": 0, "magnetic_order": "ferromagnetic"}, "notes_on_the_results": {"notes": ["The zone's boundary is listed only where a wave doubles the cell. The softest mode there has 69% of its kinetic energy on Se and 24% on Cr, and moves the atoms mostly across the wavevector.", "The forces are those of its calculated ferromagnetic order at 0 K.", "The remaining notes are on the crystal's structure and ground state.", "The gap depends on the magnetic order: on the k-points of the final runs in r²SCAN, an order with opposed spins at +2.2 meV per Cr has a gap about 0.4 eV wider than the given order's.", "Without a U, the gap in r²SCAN of a compound with moments on an open d shell can be several times too narrow."]}, "run_times": {"this_property": ["r²SCAN single point (14 atoms, 6×6×6 k-mesh, spin-polarised): 74 s on 4 vCPUs (AMD EPYC).", "r²SCAN single point, 24 runs (spin-polarised): from 64 s (14 atoms, 6×6×6 k-mesh) to 3.1 min (28 atoms, 108 k-points) on 16 vCPUs, summing to 54 min.", "PBEsol+U single point, 14 runs (14 atoms, spin-polarised): from 6 s (16 k-points, light settings) to 27 s (3×3×3 k-mesh) on 4 vCPUs, summing to 3.5 min.", "PBEsol+U search for the lowest filling of the orbitals, 2 runs (14 atoms, 2×2×2 k-mesh, spin-polarised, light settings): 8 to 9 s each on 4 vCPUs.", "PBEsol+U relaxation (14 atoms, 4×4×4 k-mesh, spin-polarised, 5 steps): 29 s on 4 vCPUs (Intel Xeon).", "PBEsol+U single point with band energies, 3 runs (14 atoms, 5×5×5 k-mesh, spin-polarised): from 26 s (bands at 7 k-points) to 46 s (bands at 33 k-points) on 4 vCPUs (Intel Xeon), summing to 1.8 min.", "PBEsol+U DFPT permittivity and Born charges with their ground state (14 atoms, 5×5×5 k-mesh, further k-points of its own for the field's response, spin-polarised): 87 s on 16 vCPUs (AMD EPYC).", "phonopy, phonon spectrum and thermal properties from given force constants (14 atoms): 3 s on 4 vCPUs (AMD EPYC).", "phonopy, phonon density of states from given force constants (14 atoms): 2 s on 4 vCPUs (AMD EPYC).", "phonopy, phonon dispersion from given force constants (14 atoms): 2 s on 4 vCPUs (AMD EPYC).", "Together these used 15 vCPU-hours."]}}